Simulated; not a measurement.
{"formula": "Li2Ca(CO3)2", "space_group": "R-3", "property": "relaxed structure and formation energy", "method": {"name": "r²SCAN+rVV10", "program": "dft", "known_error": "On layered crystals in our tests, it missed measured formation enthalpies by 0.08 eV per atom and volumes by 1.9% on average. Its competing phases and elements may have used any of our builds. Put on one zero, their energies agreed within 0.13 meV per atom in nine of ten, but about one magnetic run in fifty ended in another state."}, "notes": ["The hull is built from a list of measured and predicted phases of these elements, in the same method. Most of those were relaxed by a learned potential and then loosely by DFT, which in a few left the potential's cell as it was.", "The formation energy is relative to bcc Li, fcc Ca, graphite and O₂ molecules.", "Our list of phases has no other structure of this formula, so none was compared.", "The gap in r²SCAN+rVV10 is typically 20 to 30% too narrow, by our tests."], "values": {"formation_energy_eV_per_atom": -2.208, "energy_above_hull_meV_per_atom": 40, "cohesive_energy_eV_per_atom": 5.66, "band_gap_eV": 5.18, "gap_is_direct": false, "least_direct_gap_eV": 5.72, "density_g_per_cm3": 2.53, "volume_Å3_per_atom": 10.39, "magnetic_order": "none", "dimensions_of_bonding": 3, "is_polar": false, "nearest_neighbours_Å": {"C–O": 1.29, "Li–O": 1.94, "Ca–O": 2.33}, "neighbours": {"Li": "6 O (3 at 1.94 and 3 at 2.64 Å) [LiO₆ octahedron, uneven bonds, angles 72 to 105°; 3 more O at 3.17 Å]", "Ca": "6 O at 2.33 Å [CaO₆ octahedron, angles 83 to 97°]", "C": "3 O at 1.29 Å", "O": "1 C at 1.29 Å, 2 Li at 1.94 and 2.64 Å and 1 Ca at 2.33 Å"}, "shortest_distances_of_other_pairs_Å": {"Li–C": 2.88, "Li–Li": 3.01, "Li–Ca": 3.44}, "lowest_mixture_of_other_formulas": [{"formula": "Li2CO3", "space_group": "C2/c", "share_of_atoms": 0.545, "formation_energy_eV_per_atom": -2.05, "structure_is_from": "the Materials Project"}, {"formula": "CaCO3", "space_group": "Pnma", "share_of_atoms": 0.455, "formation_energy_eV_per_atom": -2.484, "structure_is_from": "the Materials Project"}], "energy_above_that_mixture_meV_per_atom": 40}, "structure": {"cell": {"a": 4.807, "c": 17.131}, "sites": [["Li", "6c", 0, 0, 0.2006], ["Ca", "3a", 0, 0, 0], ["C", "6c", 0, 0, 0.4203], ["O", "18f", 0.003, 0.2692, 0.4204]], "relaxed_in": "r²SCAN+rVV10", "before_relaxation": {"source": "a calculated one, made by putting other elements into a structure from the Materials Project or the Crystallography Open Database and relaxing it with the learned potential PET-OMat", "space_group": "R-3", "cell": {"a": 4.921, "c": 17.857}, "sites": [["Li", "6c", 0, 0, 0.2139], ["Ca", "3a", 0, 0, 0], ["C", "6c", 0, 0, 0.4171], ["O", "18f", 0.0027, 0.2655, 0.4168]]}}, "notes_on_the_results": {"notes": ["DFT reaches this structure both by itself and after a learned potential has taken the relaxation's first steps. No distortion of lower symmetry was looked for, except any that an order of spins or orbitals brings, so the crystal may be unstable against one.", "Through its 6 O, Li shares a face with 1 Ca, edges with 3 Li, and corners with 3 Ca and 6 C. Through its 6 O, Ca shares faces with 2 Li, and corners with 6 Li and 6 C. Through its 3 O, C shares corners with 6 Li and 3 Ca.", "The strongest bonds, judged by their lengths, form layers, but the longer bonds between those, of which the shortest is Li–O at 2.64 Å, add up to enough for the network to count as three-dimensional.", "No moments survive from a start with parallel spins.", "The band gap is indirect, from a point near k = (0.58, −0.18, 0.56) to the zone-boundary point k = (0, 0, 1.5). The least direct gap lies at a point near k = (0.27, −0.24, 1.44). Here k is in the reciprocal axes of the conventional cell."]}, "run_times": {"relaxation_and_ground_state": ["r²SCAN+rVV10 single point, 3 runs (11 atoms): from 8 s (320 k-points) to 10 s (81 k-points, spin-polarised) on 4 vCPUs (Intel Xeon), summing to 27 s.", "r²SCAN+rVV10 relaxation, 2 runs (11 atoms): 15 s (4×4×4 k-mesh, 7 steps) and 18 s (81 k-points, 10 steps) on 4 vCPUs (Intel Xeon).", "r²SCAN+rVV10 single point with band energies (11 atoms, 81 k-points, bands at 140 k-points): 5 s on 16 vCPUs (Intel Xeon).", "r²SCAN+rVV10 single point with band energies, 2 runs (11 atoms, 81 k-points): 7 s (bands at 38 k-points) and 9 s (bands at 60 k-points) on 4 vCPUs (Intel Xeon).", "Together these used 6.4 vCPU-minutes."]}}